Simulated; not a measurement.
{"formula": "NaEr(PO4)F", "space_group": "C2/m", "property": "Raman spectrum", "method": {"name": "harmonic modes at Γ, from force constants, Born charges and Raman tensors by perturbation theory in r²SCAN, with Placzek's formula for a powder's areas at 532 nm and 300 K, off resonance", "program": "Our DFT code, with our own scripts for the modes, their symmetries and their areas", "known_error": "In our tests on 40 insulators, half of 110 measured Raman lines were met within 1.4%, and nine in ten within 7%; the line of largest area was the one that is measured strongest in 8 of 10 crystals (whose spectra we took from memory), and no efficiency was set against a measured one."}, "notes": ["Strongest means of largest area. Widths aren't calculated, and a narrow line may stand taller.", "Only a few kinds of bond are examined in naming a mode's motion, so it may also stretch others.", "Our tests of these vibrations against measurement had no crystal with a partly filled 4f shell in the core.", "The remaining notes are on the crystal's structure and ground state.", "Er is calculated as trivalent, with its 4f electrons held in the core, so their moment and levels are left out. Its PAW file is pslibrary's, regenerated with an added f projector that was set by agreement with VASP.", "The gap in r²SCAN is usually too narrow, but the 4f levels that are left out, above all Pr's and Tb's, can really lie inside a wide gap, and make the real one narrower still."], "structure": {"cell": {"a": 8.849, "b": 6.876, "c": 6.423, "beta": 106.17}, "sites": [["Na", "4g", 0, 0.2058, 0], ["Er", "4i", 0.2165, 0, 0.6158], ["P", "4i", 0.3462, 0, 0.2236], ["O", "4i", 0.2418, 0, 0.9894], ["O", "4i", 0.4802, 0, 0.7715], ["O", "8j", 0.1949, 0.3232, 0.654], ["F", "4i", 0.0186, 0, 0.3118]], "relaxed_in": "r²SCAN", "starting_structure": "a measured one from the Crystallography Open Database"}, "values": {"lines_allowed_by_symmetry": 24, "strongest_line_cm-1": 1005, "strongest_line_percent_of_area": 30, "strongest_line_efficiency_1e-9_per_cm_per_sr": 43, "total_efficiency_1e-9_per_cm_per_sr": 140, "lines": [{"frequency_cm-1": 84, "symmetry": "Bg", "area_percent_of_strongest": 1, "kinetic_energy_and_motion": "Na 82%"}, {"frequency_cm-1": 107, "symmetry": "Bg", "area_percent_of_strongest": 1, "kinetic_energy_and_motion": "Na 41%, O 32%, F 16%"}, {"frequency_cm-1": 119, "symmetry": "Ag", "area_percent_of_strongest": 6, "kinetic_energy_and_motion": "Er 87%"}, {"frequency_cm-1": 125, "symmetry": "Bg", "area_percent_of_strongest": 2, "kinetic_energy_and_motion": "O 35%, F 23%, Er 22%"}, {"frequency_cm-1": 142, "symmetry": "Bg", "area_percent_of_strongest": 8, "kinetic_energy_and_motion": "O 46%, Er 26%"}, {"frequency_cm-1": 154, "symmetry": "Ag", "area_percent_of_strongest": 3, "kinetic_energy_and_motion": "Er 81%"}, {"frequency_cm-1": 162, "symmetry": "Bg", "area_percent_of_strongest": 3, "kinetic_energy_and_motion": "Na 47%, F 22%, O 17%"}, {"frequency_cm-1": 172, "symmetry": "Ag", "area_percent_of_strongest": 4, "kinetic_energy_and_motion": "O 66%"}, {"frequency_cm-1": 205, "symmetry": "Bg", "area_percent_of_strongest": 1, "kinetic_energy_and_motion": "O 62%"}, {"frequency_cm-1": 219, "symmetry": "Ag", "area_percent_of_strongest": 2, "kinetic_energy_and_motion": "O 45%, Na 25%, Er 17%"}, {"frequency_cm-1": 238, "symmetry": "Ag", "area_percent_of_strongest": "<1", "kinetic_energy_and_motion": "Na 51%, O 39%"}, {"frequency_cm-1": 273, "symmetry": "Ag", "area_percent_of_strongest": 9, "kinetic_energy_and_motion": "O 60%, P 28%; shifts PO₄ groups"}, {"frequency_cm-1": 301, "symmetry": "Bg", "area_percent_of_strongest": 30, "kinetic_energy_and_motion": "O 73%; stretches Er–O"}, {"frequency_cm-1": 357, "symmetry": "Ag", "area_percent_of_strongest": 10, "kinetic_energy_and_motion": "F 86%; stretches Er–F"}, {"frequency_cm-1": 390, "symmetry": "Ag", "area_percent_of_strongest": 12, "kinetic_energy_and_motion": "F 90%; stretches Er–F"}, {"frequency_cm-1": 395, "symmetry": "Bg", "area_percent_of_strongest": 2, "kinetic_energy_and_motion": "O 98%; bends PO₄ groups"}, {"frequency_cm-1": 464, "symmetry": "Ag", "area_percent_of_strongest": 21, "kinetic_energy_and_motion": "O 93%; bends PO₄ groups"}, {"frequency_cm-1": 569, "symmetry": "Ag", "area_percent_of_strongest": 5, "kinetic_energy_and_motion": "O 73%, P 25%; bends PO₄ groups"}, {"frequency_cm-1": 576, "symmetry": "Bg", "area_percent_of_strongest": 4, "kinetic_energy_and_motion": "O 71%, P 28%; bends PO₄ groups"}, {"frequency_cm-1": 624, "symmetry": "Ag", "area_percent_of_strongest": 11, "kinetic_energy_and_motion": "O 74%, P 25%; bends PO₄ groups"}, {"frequency_cm-1": 1005, "symmetry": "Ag", "area_percent_of_strongest": 100, "kinetic_energy_and_motion": "O 99%; stretches P–O symmetrically"}, {"frequency_cm-1": 1027, "symmetry": "Bg", "area_percent_of_strongest": 7, "kinetic_energy_and_motion": "O 61%, P 39%; stretches P–O antisymmetrically"}, {"frequency_cm-1": 1071, "symmetry": "Ag", "area_percent_of_strongest": 47, "kinetic_energy_and_motion": "O 58%, P 42%; stretches P–O antisymmetrically"}, {"frequency_cm-1": 1073, "symmetry": "Ag", "area_percent_of_strongest": 41, "kinetic_energy_and_motion": "O 59%, P 41%; stretches P–O antisymmetrically"}], "optical_modes_by_where_symmetry_allows_them": {"Raman": "14Ag + 10Bg", "infrared": "8Au + 13Bu"}, "mean_electronic_permittivity": 2.77}, "ground_state": {"method": "r²SCAN", "program": "our DFT code", "energy_above_hull_meV_per_atom": 2, "magnetic_order_without_4f_moments": "none"}, "notes_on_the_results": {"notes": ["In the vibration at 1005 cm⁻¹, with the largest move of an atom taken as 0.1 Å, the first-order changes of length include +0.08 to +0.11 Å for P–O (1.53 to 1.55 Å long), −0.09 to −0.01 Å for Er–O (2.25 to 2.42 Å long, and changing most at 2.27) and −0.02 to −0.01 Å for Na–O (2.48 to 2.58 Å long, and changing most at 2.58).", "For the three strongest lines, the sites with at least 15% of the kinetic energy are: O3 (44%), O2 (28%) and O1 (27%) in the Ag line at 1005 cm⁻¹; P (42%) and O2 (39%) in the Ag line at 1071 cm⁻¹; P (41%), O1 (35%) and O3 (23%) in the Ag line at 1073 cm⁻¹. An element's sites are numbered in the structure's order.", "A separate calculation of its harmonic spectrum, by frozen waves, found no imaginary mode at its own wavevectors."]}, "run_times": {"this_property": ["Our DFT code, r²SCAN DFPT Γ-point phonons, permittivity and Born charges with their ground state (16 atoms, 48 k-points): 10 min on 4 vCPUs (Intel Xeon 6975P-C).", "Our DFT code, r²SCAN DFPT Raman tensors and χ⁽²⁾ with their ground state (16 atoms, 3×3×3 k-mesh, 4×4×4 k-mesh for the field's response in a reduced basis): 6.9 min on 16 vCPUs (Intel Xeon).", "Together these used 2.5 vCPU-hours."]}}